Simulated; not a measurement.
{"formula": "BaLa2Te4", "space_group": "Cmcm", "property": "spin–orbit splittings at the band edges", "method": {"name": "r²SCAN with spin–orbit coupling", "program": "dft", "known_error": "In our tests on 11 semiconductors with no atom heavier than tellurium, r²SCAN's split-off energies were typically 5% under the measured ones (in Carrier and Wei, arXiv:cond-mat/0403409), while its gaps are usually too narrow, and its spin splittings have had only one test against measurement (Sakano et al., arXiv:1205.3005)."}, "notes": ["The bands, and so the gap, were made self-consistent with spin–orbit coupling, with no atom moved.", "The crystal has an inversion, which with time reversal keeps every level twofold, so no band's spins are split.", "Coordinates of k are in the reciprocal axes of the conventional cell.", "The remaining notes are on the crystal's structure and ground state.", "Without spin–orbit coupling, a narrow gap in r²SCAN+rVV10 of a compound of Sb, Te, Hg or Tl can be too wide as well as too narrow.", "With spin–orbit coupling a gap in r²SCAN+rVV10 is usually too narrow, so it needn't be nearer the real one than the gap without."], "caution": "Some of these results are doubtful; see the notes after them.", "values": {"r²SCAN_gap_without_the_coupling_eV": 1.1, "r²SCAN_gap_with_the_coupling_eV": 0.91, "valence_top_at": "Γ", "conduction_bottom_at": "zone-boundary point k = (0, 1, 0)", "valence_spin_splitting_meV": 0, "valence_spin_splitting_coefficient_α_eV_Å": 0, "conduction_spin_splitting_meV": 0, "conduction_spin_splitting_coefficient_α_eV_Å": 0}, "structure": {"cell": {"a": 4.644, "b": 15.161, "c": 15.645}, "sites": [["Ba", "4c", 0, 0.1117, 0.25], ["La", "8f", 0, 0.3654, 0.0671], ["Te", "4a", 0, 0, 0], ["Te", "4c", 0, 0.4468, 0.25], ["Te", "8f", 0, 0.2707, 0.6182]], "relaxed_in": "r²SCAN+rVV10", "starting_structure": "a calculated one from the Alexandria database"}, "ground_state": {"method": "r²SCAN+rVV10", "program": "dft", "energy_above_hull_meV_per_atom": 46, "magnetic_order": "none"}, "notes_on_the_results": {"notes": ["Without the coupling, the valence edge at Γ has three levels within 189 meV. With it, the second pair of levels there lies 93 meV lower than the first, and the third 424 meV lower. The closest fit to one threefold level has a split-off energy of 352 meV. That doesn't count as a value, since without the coupling another level lies only 175 meV beyond them, and may be among those pairs.", "Without the coupling, the conduction edge isn't a threefold level that lies clear of the other bands, so it gets no split-off energy.", "The remaining notes are on the crystal's structure and ground state.", "The crystal lies 46 meV per atom above another structure of this formula, one built by analogy in space group I-42d."]}, "run_times": {"this_property": ["r²SCAN single point, 2 runs (14 atoms): 17 s (24 k-points) and 29 s (80 k-points) on 4 vCPUs (AMD EPYC).", "r²SCAN single point with band energies (14 atoms, 24 k-points, bands at 28 k-points): 12 s on 16 vCPUs (AMD EPYC).", "r²SCAN single point with band energies, 2 runs (14 atoms, 24 k-points): 19 s (bands at 7 k-points) and 20 s (bands at 8 k-points) on 4 vCPUs (AMD EPYC).", "r²SCAN+SOC single point with band energies (14 atoms, 24 k-points, with a search for the band edges over many further k-points): 29 s on 16 vCPUs (AMD EPYC).", "Together these used 17 vCPU-minutes."]}}